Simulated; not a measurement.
{"property": "migration barrier, by several methods", "host": "HfZrO4", "host_structure": "ordered ferroelectric", "defect": "interstitial Cu", "charge": 2, "unpaired_electrons": 1, "definition": "The highest point of the lowest path that was found on which the guest can travel without end in at least one direction, counted from the defect's lowest form (a form is a relaxed local minimum), at a fixed charge and spin. As for diffusion in equilibrium, the path needn't pass through that form, though a guest that starts there has to get out of it first. The guest may take a host atom's site while that atom stays beside it (within 3.3 Å for the lowest form, unless the path has a lower one, and about 4.7 Å on the way, or 0.3 Å more in the larger cell). It leaves out the energy to form the defect, and any trapping at others. That path is r²SCAN's, for travel along [1 0 0]. A rough first look in r²SCAN tried the charges +2, +1 and 0. This one was taken as the lowest of those over part of the gap. It needn't be the stable one at a given Fermi level.", "in_every_method": "The structures are r²SCAN's, in fixed supercells on the host's r²SCAN lattice, and the other methods' values are at those. A method shares the doubts of those that it builds on. There is no zero-point, thermal or spin–orbit term, and the two functionals have no added dispersion term. The number of unpaired electrons is held. A charged cell has a uniform background, and no correction, which would nearly cancel in a barrier.", "check_against_measurements": "The only measured barriers of interstitials in oxides were of H, Li and He in TiO₂, SnO₂ and In₂O₃. The methods agreed far better with each other than with those. The search can miss a lower form or path, which no later method would mend, and a measured barrier can include trapping or be along a harder direction.", "methods": [{"method": "r²SCAN", "program": "dft", "how": "Plane-wave PAW DFT, on the host's r²SCAN lattice, with the supercell fixed and all atoms free. Forms were relaxed from many starts and joined by climbing-image elastic bands, in r²SCAN at 420 eV, in 96 sites with one mean-value k-point. The search then went on from its low forms and hops in 240 sites with the Γ point. In all it took 106 relaxations and 66 bands in r²SCAN. r²SCAN's barrier is from single points on the deciding structures, at 520 eV with one mean-value k-point. Those runs were made earlier, and aren't among the times below.", "known_error": "It missed 5 measured barriers in oxides by 0.42 eV on average (at worst 1.16 too low).", "barrier_eV": 1.84}, {"method": "HSE06", "program": "dft", "how": "r²SCAN's value, plus the change from r²SCAN to HSE06 in self-consistent single points, in 96 sites at 520 eV with one mean-value k-point.", "known_error": "It missed 5 measured barriers in oxides by 0.44 eV on average (at worst 1.17 too low).", "barrier_eV": 1.95}, {"method": "RPA+ on r²SCAN's orbitals", "program": "dft", "how": "r²SCAN's value, plus the change from r²SCAN to exact exchange with random-phase correlation and a local short-range correction, evaluated once on r²SCAN's orbitals. That is for the whole cell of 96 sites at 500 eV, without the cores' correlation, at the one k-point (½, ½, 0).", "known_error": "It missed 5 measured barriers in oxides by 0.47 eV on average (at worst 1.16 too low). Another k-point moved its change by up to 0.24 eV in a test with a small gap, and by 0.03 or less in four others.", "barrier_eV": 1.92, "each_run_with_its_scf": ["62.4 minutes on 60 vCPUs, with 41 GiB", "69.8 minutes on 60 vCPUs, with 41 GiB"]}, {"method": "RPA+ on HSE06's orbitals", "program": "dft", "how": "HSE06's value, plus the change from HSE06 to exact exchange with random-phase correlation and a local short-range correction, evaluated once on HSE06's orbitals. That is for the whole cell of 96 sites at 500 eV, without the cores' correlation, at the one k-point (½, ½, 0).", "known_error": "It missed 5 measured barriers in oxides by 0.47 eV on average (at worst 1.16 too low). Other k-points moved its change by up to 0.05 eV in five hops in Si and Ge.", "barrier_eV": 1.95, "each_run_with_its_scf": ["70.8 minutes on 60 vCPUs, with 66 GiB", "81.4 minutes on 60 vCPUs, with 66 GiB"]}, {"method": "CCSD(T) embedded in RPA+", "program": "dft", "how": "The value in RPA+ on HSE06's orbitals, plus the change when coupled cluster with singles, doubles and perturbative triples replaces it for 57 electrons on and around 1 Cu and 5 O, in the same cell and at the same k-point. It keeps about 8 to 11 virtual natural orbitals for each occupied one, with an MP2 correction for more. The rest of the crystal stays in RPA+.", "known_error": "It missed 5 measured barriers in oxides by 0.46 eV on average (at worst 1.13 too low). A larger region or more virtual orbitals moved it by up to 0.03 eV in five simple closed-shell hops.", "barrier_eV": 2.0, "each_run_with_its_scf_and_rpa": ["196.7 minutes on 60 vCPUs, with 88 GiB", "153.9 minutes on 60 vCPUs, with 93 GiB"]}], "warnings_in_those_runs": {"correlation_precision": "With these settings, the correlated method runs partly below double precision."}, "structures": {"about": "r²SCAN's places in the smaller cell, in Å, of the atoms near the change, at the minimum and then at the saddle, where like atoms are paired by nearness. The saddle needn't lie beside the minimum, so the arrows needn't show a single hop, and an atom's periodic image may be nearer to the guest than the place that is shown. A star marks CCSD(T)'s region.", "unit_cell_ang": [[5.079, 0.0, 0.0], [0.0, 5.051, 0.0], [-0.016, 0.0, 5.266]], "supercell_ang": [[0.032, 0.0, -10.531], [0.016, -10.103, -5.266], [-10.141, 0.0, -5.266]], "atoms": ["Cu* 0.00 0.00 0.00 → 1.20 -0.23 0.86", "O* 1.46 -1.32 0.05 → 1.82 -1.60 -0.08", "O* 1.04 1.26 0.93 → 0.85 1.50 1.13", "O* -0.99 -0.84 -1.32 → -0.85 -0.69 -1.24", "O* 1.59 -0.71 2.81 → 1.58 -0.72 2.64", "O* -1.42 1.21 0.59 → -1.54 1.30 0.72", "O -0.88 -1.41 1.39 → -0.82 -1.34 1.35", "Hf -0.23 0.28 2.51 → -0.51 0.42 2.47", "Zr 2.51 0.31 -0.80 → 2.64 0.25 -1.09", "O 1.09 1.66 -1.74 → 1.12 1.63 -1.71", "Hf -0.26 -2.61 -0.41 → -0.24 -2.46 -0.44", "O 3.62 1.34 0.63 → 3.51 1.28 0.56", "Hf -0.19 2.74 -0.42 → -0.22 2.66 -0.38", "Zr 2.29 -2.38 1.92 → 2.38 -2.55 1.93", "O -1.46 1.61 -1.98 → -1.45 1.69 -1.93", "Zr -2.85 0.31 -0.77 → -2.74 0.32 -0.73", "O 1.64 -0.68 -2.53 → 1.66 -0.72 -2.62", "Hf -0.18 0.30 -3.08 → -0.20 0.31 -3.01", "O 4.03 -1.32 1.28 → 4.14 -1.41 1.31"]}, "run_times": ["r²SCAN single point, in the DFT code, 2 runs (97 atoms): 28 to 29 s each on 16 vCPUs (AMD EPYC).", "HSE06 single point, in the DFT code, 2 runs (97 atoms): 173 to 231 s each on 16 vCPUs (AMD EPYC).", "RPA+ single point on r²SCAN's orbitals, in the DFT code, 2 runs (97 atoms): 3,747 to 4,190 s each on 60 vCPUs (Intel Xeon).", "RPA+ single point on HSE06's orbitals, in the DFT code, 2 runs (97 atoms): 4,249 to 4,887 s each on 60 vCPUs (Intel Xeon).", "CCSD(T) within RPA+ single point on HSE06's orbitals, in the DFT code, 2 runs (97 atoms): 9,237 to 11,801 s each on 60 vCPUs (Intel Xeon)."]}